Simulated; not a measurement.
{"formula": "Al2SbP", "space_group": "I-42d", "property": "Pockels effect", "method": {"name": "r²SCAN perturbation theory for χ⁽²⁾, the Raman tensors and the Born charges, and r²SCAN+rVV10 finite displacements for the vibrations at Γ, in a clamped cell at 0 K and at low optical frequency", "program": "The DFT code, with our own scripts for combining those by Veithen, Gonze and Ghosez's formula", "known_error": "In our tests on three crystals whose gaps in r²SCAN are under 1.5 eV, CdSe's r was 0.9 times the measured one, GaAs's 1.4 times, and CuCl's had the wrong sign."}, "notes": ["r is in Voigt's notation, with x, y and z along a, b and c. Symmetry gives the entries that aren't listed, and all change sign in the inverted crystal.", "Each largest value is over all polarisations of the light and directions of the field. The field's sense, which isn't given, is the one that makes r positive, and its parts' signs follow that.", "A field E changes the refractive index n by −n³rE/2.", "The values leave out spin–orbit coupling.", "The remaining notes are on the crystal's structure and ground state.", "The gap in r²SCAN+rVV10 is typically 20 to 30% too narrow, by our tests."], "values": {"largest_r_pm_per_V": 1.1, "largest_n3r_pm_per_V": 29.9, "largest_n3r_over_the_permittivity_along_the_field_pm_per_V": 2.75, "of_the_largest_r": {"light_polarised": "at θ = 53° from z and φ = 45° from x", "field": "at θ = 58° from z and φ = 45° from x", "electrons_part_pm_per_V": 1.63, "ions_part_pm_per_V": -0.53, "clamped_permittivity_along_the_field": 10.9, "vibrations_that_give_most": [{"frequency_cm-1": 376, "part_pm_per_V": -0.21, "kinetic_energy": "49% on Al and 49% on P"}, {"frequency_cm-1": 302, "part_pm_per_V": -0.14, "kinetic_energy": "79% on Al and 20% on Sb"}, {"frequency_cm-1": 318, "part_pm_per_V": -0.11, "kinetic_energy": "87% on Al and 13% on Sb"}]}, "r_pm_per_V": {"r41": 0.97, "r63": 0.91}, "electrons_parts_pm_per_V": {"r41": 1.41, "r63": 1.41}, "ions_parts_pm_per_V": {"r41": -0.44, "r63": -0.5}, "refractive_indices_for_light_polarised": {"across c": 3.009, "along c": 3.006}}, "structure": {"cell": {"a": 5.814, "c": 11.541}, "sites": [["Al", "8d", 0.2879, 0.25, 0.125], ["Sb", "4a", 0, 0, 0], ["P", "4b", 0, 0, 0.5]], "relaxed_in": "r²SCAN+rVV10", "starting_structure": "a calculated one from the Alexandria database"}, "ground_state": {"method": "r²SCAN+rVV10", "program": "dft", "energy_above_hull_meV_per_atom": 36, "magnetic_order": "none"}, "notes_on_the_results": {"notes": ["The electrons' response keeps r²SCAN's own gap, which is about 1.5 eV on its k-mesh, though a mesh can miss the band edges. The cell is clamped, as above its acoustic resonances, so the part that a piezoelectric strain adds is left out.", "The product n³r is largest for about the same light and field as r.", "The ratio of n³r to the clamped permittivity along the field is largest for about the same light and field as r."]}, "run_times": {"this_property": ["r²SCAN DFPT Raman tensors and χ⁽²⁾ with their ground state (8 atoms, 4×4×4 k-mesh, 7×7×7 k-mesh for the density and further k-points of its own for the field's response): 1.7 min on 16 vCPUs (AMD EPYC).", "r²SCAN+rVV10 finite-difference Γ-point phonons with their ground state (8 atoms, 147 k-points): 46 s on 16 vCPUs (AMD EPYC).", "r²SCAN DFPT permittivity and Born charges with their ground state (8 atoms, 147 k-points, further k-points of its own for the field's response): 18 s on 16 vCPUs (AMD EPYC).", "Together these used 44 vCPU-minutes."]}}